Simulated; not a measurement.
{"formula": "YAl3N4", "space_group": "Cm", "property": "a dopant's or impurity's charge states, levels and formation energy", "of": {"defect": "Co on Al's site", "site": ["Al", "2a", 0.2359, 0, 0.8852]}, "series": ["Guests on Al's site in YAl3N4 (Cm)", "Co on Al's site in different crystals"], "results": {"r²SCAN": {"method": {"name": "r²SCAN supercell at one k-point, searched from several starting structures in PBEsol, corrected for its size, and set against HSE06's band edges, with the energies of the states that are stable or nearly so from a larger supercell of 144 atoms", "program": "VASP 6.6.1 for the supercells and the alignment of the band edges, and our DFT code for the host's permittivities, gap in HSE06 and competing phases, with our own scripts for the search, the relaxations and the size correction", "known_error": "As it's run here, against 45 measured levels of 3d metals on a site (19 in Si or Ge), this method was 0.21 eV off on average, or 17% of the gap (101% at worst), and mostly too high, where guessing mid-gap is 24% off. Any that it didn't find in the gap (8) count as at its edge. That missed our pass mark, since it often mistook the change from one guest to another. As it's run here, 30 levels of 3d metals were 0.19 eV from measured ones on average, or 22% of their mean depth, and mostly too high. Any that it didn't find in the gap (1) count as at its edge. The tests of the method as it's run here weren't blind: the calculation, and our rules for which values count, were refined after results on those cases had been seen, though nothing was fitted to them. With earlier builds and no larger supercell, a blind test passed our mark on 28 levels of Ti to Cu, nearly all in tetrahedral semiconductors, whose depths were 0.18 eV from measured ones on average (21% of the mean depth), though both in gaps of over 3.5 eV were 0.8 eV too high. Formation energies were checked only for 8 interstitial 3d metals in Si, and were 0.43 eV (16%) from measured ones on average, and mostly too low.", "formation_energies": "They are VASP's, all lowered by 0.06 eV, which is our DFT code's difference from it on single points at a charge of −1, each with its own elements. That is because VASP's PAW files here are lighter."}, "values": {"host_band_gap_in_HSE06_eV": 3.71, "stable_charges": [2, 1, 0, -1, -2], "transition_levels": [{"charges": "+2/+1", "above_valence_band_eV": 0.59, "below_conduction_band_eV": 3.12}, {"charges": "+1/0", "above_valence_band_eV": 0.91, "below_conduction_band_eV": 2.8}, {"charges": "0/-1", "above_valence_band_eV": 1.79, "below_conduction_band_eV": 1.92}, {"charges": "-1/-2", "above_valence_band_eV": 3.56, "below_conduction_band_eV": 0.15}], "formation_energy_with_fermi_level_at_valence_band_top_eV": {"+2": 0.23, "+1": 0.82, "0": 1.73, "-1": 3.52, "-2": 7.08, "-3": 11.55}, "formation_energy_with_fermi_level_in_mid_gap_eV": 1.66, "growth_for_these_energies": {"favours_the_defect": "most", "chemical_potentials_from_elements_at_0_K_eV": {"Co": 0.0, "Al": -2.23}, "in_equilibrium_with": ["the phases into which the crystal would decompose, in its place", "elemental Co", "N₂ gas at 1000 K and 1 bar", "solid AlN from the Materials Project"]}, "unpaired_electrons": {"+2": 4, "+1": 5, "0": 4, "-1": 3, "-2": 2}, "capture_of_a_carrier": {"charge_before": 0, "captures": "electron", "zero_phonon_line_eV": 1.92, "relaxation_energy_eV": 0.57, "mean_phonon_energy_meV": 74, "huang_rhys_factor": 7.7, "classical_barrier_to_nonradiative_capture_eV": 0.8, "emission_peak_if_radiative_eV": 1.35, "emission_width_at_300_K_eV": 0.51}}, "bader_charges": {"method": "Bader's partition of r²SCAN's density in our DFT code, on VASP's structures and spins, in units of e. They are usually much smaller than formal charges.", "by_the_cell's_charge": {"+2": {"guest": 1.32, "atom_that_it_replaces": 2.47, "nearest_neighbours": [{"element": "N", "count": 4, "mean_charge": -1.81, "in_the_perfect_crystal": -2.39}]}, "+1": {"guest": 1.31, "atom_that_it_replaces": 2.47, "nearest_neighbours": [{"element": "N", "count": 4, "mean_charge": -1.97, "in_the_perfect_crystal": -2.39}]}, "0": {"guest": 1.23, "atom_that_it_replaces": 2.47, "nearest_neighbours": [{"element": "N", "count": 4, "mean_charge": -2.09, "in_the_perfect_crystal": -2.39}]}, "−1": {"guest": 1.02, "atom_that_it_replaces": 2.47, "nearest_neighbours": [{"element": "N", "count": 4, "mean_charge": -2.2, "in_the_perfect_crystal": -2.39}]}, "−2": {"guest": 0.55, "atom_that_it_replaces": 2.47, "nearest_neighbours": [{"element": "N", "count": 3, "mean_charge": -2.2, "in_the_perfect_crystal": -2.36}]}}}, "second_code": {"method": "Our DFT code repeated the stable states in r²SCAN as single points on VASP's structures and spins, with its own PAW files and its own energies of the elements. It then searched each for a lower electronic state, with the spin free and the atoms held. The structures, the band edges, any change in a larger supercell and any hydrogen-like estimate are taken from the first calculation, so those aren't checked.", "levels_above_valence_band": {"(+2/+1)": {"VASP_eV": 0.59, "dft_eV": 0.61, "difference_as_percent_of_the_gap": 0.5}, "(+1/0)": {"VASP_eV": 0.91, "dft_eV": 0.91, "difference_as_percent_of_the_gap": 0.1}, "(0/−1)": {"VASP_eV": 1.79, "dft_eV": 1.8, "difference_as_percent_of_the_gap": 0.3}, "(−1/−2)": {"VASP_eV": 3.56, "dft_eV": 3.56, "difference_as_percent_of_the_gap": -0.1}}, "formation_energy_from_the_elements_in_mid_gap": {"VASP_eV": 3.94, "dft_eV": 3.89, "difference_as_percent": -1.4}, "search_by_charge": {"+2": "It found no state more than 0.05 eV lower.", "+1": "It found no state more than 0.05 eV lower.", "0": "It found no state more than 0.05 eV lower.", "−1": "It found no state more than 0.05 eV lower.", "−2": "It found no state more than 0.05 eV lower."}}}, "HSE06": {"method": {"name": "HSE06 supercell at one k-point, with the atoms relaxed from where r²SCAN left them after a search in PBEsol, and also from where the other hybrid did, and corrected for its size, with r²SCAN's changes of energy in a larger supercell of 144 atoms", "program": "Our DFT code, after the semilocal runs in VASP 6.6.1, with our own scripts for the search, the relaxations and the size correction", "known_error": "As it's run here, against 45 measured levels of 3d metals on a site (19 in Si or Ge), this method was 0.18 eV off on average, or 16% of the gap (101% at worst), where guessing mid-gap is 24% off. Any that it didn't find in the gap (7) count as at its edge. That missed our pass mark, since it often mistook the change from one guest to another. As it's run here, 30 levels of 3d metals were 0.18 eV from measured ones on average, or 21% of their mean depth. Any that it didn't find in the gap (5) count as at its edge. The tests of the method as it's run here weren't blind: the calculation, and our rules for which values count, were refined after results on those cases had been seen, though nothing was fitted to them."}, "values": {"host_band_gap_eV": 3.73, "stable_charges": [2, 1, 0, -1], "transition_levels": [{"charges": "+2/+1", "above_valence_band_eV": 0.25, "below_conduction_band_eV": 3.48}, {"charges": "+1/0", "above_valence_band_eV": 0.29, "below_conduction_band_eV": 3.44}, {"charges": "0/-1", "above_valence_band_eV": 1.31, "below_conduction_band_eV": 2.42}], "capture_of_a_carrier": {"charge_before": 0, "captures": "electron", "zero_phonon_line_eV": 2.42, "relaxation_energy_eV": 0.68, "mean_phonon_energy_meV": 76, "huang_rhys_factor": 8.9, "classical_barrier_to_nonradiative_capture_eV": 1.12, "emission_peak_if_radiative_eV": 1.74, "emission_width_at_300_K_eV": 0.56}}}, "DD-RSH-CAM": {"method": {"name": "DD-RSH-CAM supercell at one k-point, with the atoms relaxed from where r²SCAN left them after a search in PBEsol, and also from where the other hybrid did, and corrected for its size, with r²SCAN's changes of energy in a larger supercell of 144 atoms", "program": "Our DFT code, after the semilocal runs in VASP 6.6.1, with our own scripts for the search, the relaxations and the size correction", "known_error": "As it's run here, against 42 measured levels of 3d metals on a site (19 in Si or Ge), this method was 0.23 eV off on average, or 19% of the gap (89% at worst), where guessing mid-gap is 24% off. Any that it didn't find in the gap (7) count as at its edge. That missed our pass mark, since it often mistook the change from one guest to another. It gave no value for 3 more. As it's run here, 27 levels of 3d metals were 0.44 eV from measured ones on average, or 51% of their mean depth. We count that as a miss. Any that it didn't find in the gap (7) count as at its edge. It gave no value for 3 more, which may be the harder ones. The tests of the method as it's run here weren't blind: the calculation, and our rules for which values count, were refined after results on those cases had been seen, though nothing was fitted to them."}, "values": {"host_band_gap_eV": 4.26, "stable_charges": [2, 0, -1], "further_charges_may_be_stable": true, "transition_levels": [{"charges": "+2/0", "above_valence_band_eV": 0.71, "below_conduction_band_eV": 3.55}, {"charges": "0/-1", "above_valence_band_eV": 1.47, "below_conduction_band_eV": 2.79}], "capture_of_a_carrier": {"charge_before": 0, "captures": "electron", "zero_phonon_line_eV": 2.79, "relaxation_energy_eV": 0.83, "mean_phonon_energy_meV": 76, "huang_rhys_factor": 10.9, "classical_barrier_to_nonradiative_capture_eV": 1.16, "emission_peak_if_radiative_eV": 1.96, "emission_width_at_300_K_eV": 0.62}}}}, "formation_energy_from_the_elements_in_mid_gap": {"about": "The guest comes from its element at 0 K, and any atom that it replaces returns to its own, so no compound limits their chemical potentials. The Fermi level is in the middle of HSE06's gap, and each method has its own lowest charge there. The elements have r²SCAN's structures and magnetic orders in each method, but for weak moments and moves worth under 0.05 eV, and any change that r²SCAN found in a larger supercell is added in each. Unless it's noted otherwise, the r²SCAN and rev-vdW-DF2 values are VASP's, shifted by our DFT code's difference from it on single points in r²SCAN. The HSE06 value comes from the same code and supercells as its levels, with no dispersion forces. The rev-vdW-DF2 value comes from single points in VASP on r²SCAN's structures and spins, at each charge within 0.5 eV of the lowest in r²SCAN. HSE06's and rev-vdW-DF2's formation energies haven't been checked against measurements. The charge in mid-gap is −1 in r²SCAN, −1 in HSE06, 0 in rev-vdW-DF2. HSE06's value rests on elemental Co, and a hybrid is poorly suited to a magnetic metal.", "r²SCAN": {"program": "VASP, shifted towards our DFT code", "charge": -1, "energy_eV": 3.89}, "HSE06": {"program": "our DFT code", "charge": -1, "energy_eV": 2.83, "by_charge_with_fermi_level_at_valence_band_top_eV": {"+2": 2.84, "+1": 3.09, "0": 3.38, "−1": 4.69}}, "rev-vdW-DF2": {"program": "VASP, shifted towards our DFT code", "charge": 0, "energy_eV": 4.34}, "agreement": {"on_the_sign": "they agree", "spread_eV": 1.51, "spread_as_percent_of_the_mean_size": 41}}, "explaining_quantities": {"about": "These are for the first supercell, and the charges that came out stable, except those whose energy is only an estimate. Each functional relaxes from the last one's structure, and stops once it's predicted to gain under 8 meV more (16 in r²SCAN, after its first step), so distances may be a few hundredths of an Å off its own minimum, or still the last one's. One k-point can split bonds that should be equal, by as much as 6% for a soft centre in a narrow gap, and so a splitting of that size doesn't show a real distortion. A guest's move off its site may be false too. Orbitals are Kohn–Sham ones at the supercell's one k-point, which misses the band edges, and count from that functional's own valence-band top with no correction for the cell's charge, so they aren't transition levels. The nearest atoms needn't all be bonded.", "host_band_edges_on_r²SCAN's_structure_with_the_mean_potentials_aligned": {"r²SCAN": {"valence_band_top_eV": 0.0, "conduction_band_bottom_eV": 2.99}, "HSE06": {"valence_band_top_eV": -0.67, "conduction_band_bottom_eV": 3.04}}, "host_static_permittivity_in_r²SCAN_principal_values": [9.7, 9.8, 11.6], "r²SCAN": {"moments_and_shares": "within VASP's atomic spheres", "nearest_atoms_of_the_replaced_atom_Å": {"N": [1.91, 1.93, 1.93, 2.06]}, "by_charge": {"+2": {"nearest_atoms_Å": {"N": [1.87, 1.9, 1.9, 1.9]}, "guest_off_its_site_Å": 0.1, "largest_move_of_a_host_atom_Å": 0.92, "the_cell's_moment_μB": 4, "moment_on_the_guest_μB": 2.44, "highest_filled_orbital": {"eV": -0.1, "percent_on_the_guest": 11}, "lowest_empty_orbital": {"eV": 0.39, "percent_on_the_guest": 28}}, "+1": {"nearest_atoms_Å": {"N": [1.91, 1.91, 1.94, 2.13]}, "guest_off_its_site_Å": 0.04, "largest_move_of_a_host_atom_Å": 0.09, "the_cell's_moment_μB": 5, "moment_on_the_guest_μB": 2.85, "highest_filled_orbital": {"eV": -0.07, "percent_on_the_guest": 9}, "lowest_empty_orbital": {"eV": 0.51, "percent_on_the_guest": 56}}, "0": {"nearest_atoms_Å": {"N": [1.95, 1.95, 2.21]}, "guest_off_its_site_Å": 0.04, "largest_move_of_a_host_atom_Å": 0.11, "the_cell's_moment_μB": 4, "moment_on_the_guest_μB": 2.74, "highest_filled_orbital": {"eV": 0.36, "percent_on_the_guest": 50}, "lowest_empty_orbital": {"eV": 1.08, "percent_on_the_guest": 71}}, "-1": {"nearest_atoms_Å": {"N": [2.01, 2.04, 2.04, 2.36]}, "guest_off_its_site_Å": 0.07, "largest_move_of_a_host_atom_Å": 0.22, "the_cell's_moment_μB": 3, "moment_on_the_guest_μB": 2.48, "highest_filled_orbital": {"eV": 1.01, "percent_on_the_guest": 76}, "lowest_empty_orbital": {"eV": 2.8, "percent_on_the_guest": 75}}, "-2": {"nearest_atoms_Å": {"N": [1.95, 1.97, 2.25], "Al": [2.82]}, "guest_off_its_site_Å": 0.58, "largest_move_of_a_host_atom_Å": 0.56, "the_cell's_moment_μB": 2, "moment_on_the_guest_μB": 1.98, "highest_filled_orbital": {"eV": 1.84, "percent_on_the_guest": 64}, "lowest_empty_orbital": {"eV": 3.56, "percent_on_the_guest": 81}}}}, "HSE06": {"moments_and_shares": "Hirshfeld's and Voronoi's, in our DFT code", "nearest_atoms_of_the_replaced_atom_Å": {"N": [1.91, 1.93, 1.93, 2.07]}, "by_charge": {"+2": {"nearest_atoms_Å": {"N": [1.87, 1.87, 1.94, 1.95]}, "guest_off_its_site_Å": 0.05, "largest_move_of_a_host_atom_Å": 0.94, "the_cell's_moment_μB": 4, "moment_on_the_guest_μB": 2.68, "highest_filled_orbital": {"eV": -0.14, "percent_on_the_guest": 1}, "lowest_empty_orbital": {"eV": 1.0, "percent_on_the_guest": 14}}, "+1": {"nearest_atoms_Å": {"N": [1.9, 1.9, 2.02, 2.18]}, "guest_off_its_site_Å": 0.12, "largest_move_of_a_host_atom_Å": 0.22, "the_cell's_moment_μB": 5, "moment_on_the_guest_μB": 2.95, "highest_filled_orbital": {"eV": -0.09, "percent_on_the_guest": 0}, "lowest_empty_orbital": {"eV": 1.11, "percent_on_the_guest": 12}}, "0": {"nearest_atoms_Å": {"N": [1.94, 1.94, 1.98, 2.19]}, "guest_off_its_site_Å": 0.03, "largest_move_of_a_host_atom_Å": 0.1, "the_cell's_moment_μB": 4, "moment_on_the_guest_μB": 2.94, "highest_filled_orbital": {"eV": 0.05, "percent_on_the_guest": 7}, "lowest_empty_orbital": {"eV": 2.54, "percent_on_the_guest": 72}}, "-1": {"nearest_atoms_Å": {"N": [2.05, 2.06, 2.06, 2.33]}, "guest_off_its_site_Å": 0.04, "largest_move_of_a_host_atom_Å": 0.23, "the_cell's_moment_μB": 3, "moment_on_the_guest_μB": 2.62, "highest_filled_orbital": {"eV": 0.33, "percent_on_the_guest": 13}, "lowest_empty_orbital": {"eV": 4.27, "percent_on_the_guest": 52}}}}, "DD-RSH-CAM": {"moments_and_shares": "Hirshfeld's and Voronoi's, in our DFT code", "nearest_atoms_of_the_replaced_atom_Å": {"N": [1.91, 1.93, 1.93, 2.07]}, "by_charge": {"+2": {"nearest_atoms_Å": {"N": [1.9, 1.9, 2.02, 2.08]}, "guest_off_its_site_Å": 0.11, "largest_move_of_a_host_atom_Å": 0.95, "the_cell's_moment_μB": 6, "moment_on_the_guest_μB": 3.28, "highest_filled_orbital": {"eV": -0.14, "percent_on_the_guest": 0}, "lowest_empty_orbital": {"eV": 1.94, "percent_on_the_guest": 4}}, "0": {"nearest_atoms_Å": {"N": [1.95, 1.95, 1.97, 2.19]}, "guest_off_its_site_Å": 0.04, "largest_move_of_a_host_atom_Å": 0.09, "the_cell's_moment_μB": 4, "moment_on_the_guest_μB": 3.26, "highest_filled_orbital": {"eV": -0.02, "percent_on_the_guest": 1}, "lowest_empty_orbital": {"eV": 3.72, "percent_on_the_guest": 54}}, "-1": {"nearest_atoms_Å": {"N": [2.09, 2.09, 2.1, 2.31]}, "guest_off_its_site_Å": 0.01, "largest_move_of_a_host_atom_Å": 0.23, "the_cell's_moment_μB": 3, "moment_on_the_guest_μB": 2.79, "highest_filled_orbital": {"eV": 0.18, "percent_on_the_guest": 6}, "lowest_empty_orbital": {"eV": 5.18, "percent_on_the_guest": 2}}}}}, "structure": {"host": {"relaxed_in": "r²SCAN", "relaxed_by": "our DFT code", "cell": {"a": 11.845, "b": 3.271, "c": 5.736, "beta": 118.34}, "sites": [["Y", "2a", 0, 0, 0], ["Al", "2a", 0.2359, 0, 0.8852], ["Al", "2a", 0.4979, 0, 0.4855], ["Al", "2a", 0.7508, 0, 0.414], ["N", "2a", 0.053, 0, 0.6809], ["N", "2a", 0.3036, 0, 0.2896], ["N", "2a", 0.5731, 0, 0.2669], ["N", "2a", 0.7878, 0, 0.784]], "starting_structure": "an ordered model of a disordered alloy, made by putting other elements into a structure from the Materials Project or the Crystallography Open Database and relaxing it with the learned potential PET-OMat"}, "defect_in_r²SCAN": {"supercell_vectors_Å": [[0.0, -9.812, 0.0], [9.133, 0.0, 5.029], [-8.634, -4.906, 5.067]], "the_16_nearest_atoms_from_the_guest_by_charge_Å": {"+2": [["N", -0.56, 0.0, 1.79], ["N", -1.51, 0.0, -1.15], ["N", 0.84, -1.61, -0.55], ["N", 0.84, 1.61, -0.55], ["Y", -2.99, 0.01, 0.56], ["Al", -1.6, 1.71, -2.05], ["Al", -1.6, -1.72, -2.05], ["Y", 2.79, -1.62, 0.59], ["Y", 2.79, 1.62, 0.59], ["Al", 1.56, 1.62, -2.43], ["Al", 1.56, -1.63, -2.42], ["Al", 0.05, 3.32, 0.04], ["Al", 0.06, -3.32, 0.04], ["Al", -1.25, 1.67, 2.65], ["Al", -1.25, -1.66, 2.65], ["N", -0.13, 1.67, -3.15]], "+1": [["N", 0.81, -1.64, -0.54], ["N", 0.81, 1.64, -0.54], ["N", -1.61, 0.0, -1.09], ["N", -0.35, 0.0, 2.1], ["Y", -3.06, 0.0, 0.6], ["Al", -1.78, 1.68, -2.03], ["Al", -1.78, -1.68, -2.03], ["Y", 2.74, -1.63, 0.59], ["Y", 2.75, 1.63, 0.59], ["Al", 1.45, 1.64, -2.42], ["Al", 1.45, -1.64, -2.42], ["Al", -0.07, 3.31, 0.04], ["Al", -0.06, -3.31, 0.04], ["Al", 1.45, 0.0, 3.06], ["Al", -1.31, 1.65, 2.7], ["Al", -1.31, -1.65, 2.7]], "0": [["N", 0.84, -1.68, -0.53], ["N", 0.84, 1.68, -0.53], ["N", -1.66, 0.0, -1.1], ["N", -0.32, 0.0, 2.18], ["Y", -3.06, 0.0, 0.6], ["Al", -1.75, 1.66, -2.02], ["Al", -1.75, -1.66, -2.02], ["Al", 1.45, 1.64, -2.39], ["Al", 1.44, -1.65, -2.39], ["Y", 2.75, 1.62, 0.6], ["Y", 2.75, -1.63, 0.6], ["Al", -0.05, 3.29, 0.03], ["Al", -0.05, -3.3, 0.03], ["Al", 1.46, 0.0, 3.07], ["Al", -1.28, 1.63, 2.72], ["Al", -1.28, -1.64, 2.72]], "-1": [["N", -1.69, 0.0, -1.09], ["N", 0.93, -1.75, -0.5], ["N", 0.93, 1.75, -0.5], ["N", -0.32, 0.0, 2.34], ["Y", -3.02, 0.0, 0.64], ["Al", -1.74, 1.65, -1.98], ["Al", -1.75, -1.65, -1.98], ["Al", 1.45, -1.66, -2.33], ["Al", 1.45, 1.67, -2.33], ["Al", -0.01, -3.28, 0.05], ["Al", -0.01, 3.28, 0.05], ["Y", 2.78, 1.62, 0.65], ["Y", 2.78, -1.62, 0.64], ["Al", 1.46, 0.0, 3.12], ["Al", -1.27, 1.63, 2.78], ["Al", -1.27, -1.63, 2.78]], "-2": [["N", 0.58, 1.85, -0.19], ["N", 0.57, -1.88, -0.18], ["N", -2.08, 0.0, -0.86], ["Al", 1.09, -1.69, -1.98], ["Al", 1.11, 1.7, -2.0], ["Y", 2.37, -1.57, 1.02], ["Y", 2.38, 1.59, 1.02], ["N", -0.7, -0.01, 3.04], ["Al", -2.12, -1.66, -1.65], ["Al", -2.12, 1.66, -1.65], ["N", -0.61, 1.71, -2.75], ["N", -0.61, -1.71, -2.76], ["N", 2.04, 0.0, -2.63], ["Al", -0.39, 3.29, 0.4], ["Al", -0.4, -3.3, 0.41], ["Y", -3.23, 0.0, 0.98]]}}}, "notes": {"on all the methods": ["Charges from +2 to −4 were calculated, in a supercell of 72 atoms whose images lie 9.8 Å apart. There, at one mean-value k-point, away from Γ, VASP relaxed 234 defect structures with PBEsol, and then, with r²SCAN, the best at each charge that the defect held. A relaxation stops, often at its first step in the second functional, once it is predicted to gain under 4 meV more in the first or 8 meV in the second (16 after its first step), and that gain is counted. One that runs out of steps may have up to 50 meV left. The size correction (after Kumagai and Oba) uses a static permittivity of 9.7 to 11.6 by axis. Of the structures in PBEsol, 36 began from random distortions on the reported site, at charges of +2, +1, 0, −1 and −2. Where PBEsol left other forms near the best there, the lowest few were relaxed in r²SCAN too. Last, nine in PBEsol began from the best structure of a nearby charge. That stage, with its finds carried to nearby charges, lowered the first supercell's own state by 0.37 eV at +2. Since the first supercell's size can decide between close structures, three more of them, at a charge of −2, were relaxed in r²SCAN in a larger one too. No clearly lower state came of that. Each of three sites of Al had its own search through the charges. The numbers here are for the site Al1, on which the defect costs least in r²SCAN, to within 0.1 eV, in mid-gap.", "The levels on the other sites are only for information, and are from r²SCAN's energies in the first supercell, counted from HSE06's valence-band top.", "An electron that might trap itself beside it wasn't sought.", "Only the nearest neighbours are listed, so longer bonds may be left out.", "An element's sites are numbered in the order in which the structure lists them.", "Every value leaves out spin–orbit coupling, which in r²SCAN hardly changes the host's gap.", "The host was relaxed with its symmetry kept. On a coarser k-mesh that both codes took, VASP's gap with the supercell's PAW files differs from our DFT code's in HSE06 by −0.021 eV (−0.6%), and in DD-RSH-CAM by −0.032 eV (−0.8%).", "DD-RSH-CAM's share of exact exchange comes from the electronic permittivity in r²SCAN, and wasn't made self-consistent. Fitted to the screening in the random-phase approximation on r²SCAN's bands, its inverse range is 1.39 Å⁻¹.", "The search can still miss a lower structure. In 91 settled defects of a random sample, twelve further random starting structures at each charge that they held lowered the least energy at some Fermi level by over 0.1 eV in 11, in r²SCAN's first supercell. The median of those falls was 0.4 eV (17% of the gap), and the largest 1.9 eV. Counting unstable charges too, 27 of 424 states fell by over 0.1 eV. This record's values include no such further random structures.", "At a charge of +2, the stage with random starts replaced the search's earlier state, for a gain of under 0.5 eV. That earlier state didn't go on to any larger supercell or hybrid, where it could be the lower. ", "To scale any error here, 0.1 eV is 2.7% of this crystal's gap in HSE06. The tests and other runs of ours that the methods' notes cite mostly used earlier builds of the programs."], "on r²SCAN": ["Aligned by the mean electrostatic potential, HSE06's valence-band top lies 0.67 eV below r²SCAN's, and its conduction-band bottom 0.05 eV above r²SCAN's, whose gap is 2.99 eV with the supercell's settings. Unless it is said below, a deep level stays put while those edges move, so its depth changes by that edge's shift.", "With r²SCAN, VASP also relaxed the states that are stable or nearly so in a larger supercell, of 144 atoms whose images lie 12.4 Å apart, and corrected them likewise. That changed their energies by −0.04 eV at +2, +0.01 eV at +1, +0.01 eV at 0, −0.02 eV at −1 and −0.05 eV at −2. The results include those changes, while the structures and the relaxation that follows a capture are the first cell's. Any other charge takes the change of the nearest one that was repeated. Counting from the valence-band top, the first cell alone gave (+2/+1) at 0.54 eV; (+1/0) at 0.91 eV; (0/−1) at 1.81 eV; (−1/−2) at 3.59 eV.", "At a charge of 0, with four unpaired electrons and 75% of the atoms' spin on one Co, it has 4 N at 1.95 to 2.21 Å, where Al had 4 N at 1.91 to 2.06 Å. At a charge of −1, with three unpaired electrons and 89% of the atoms' spin on one Co, it has 4 N at 2.01 to 2.36 Å, where Al had 4 N at 1.91 to 2.06 Å. At a charge of +1, with five unpaired electrons and 64% of the atoms' spin on one Co, it has 4 N at 1.91 to 2.13 Å, where Al had 4 N at 1.91 to 2.06 Å. At a charge of +2, with four unpaired electrons and 67% of the atoms' spin on one Co, it has 4 N at 1.87 to 1.90 Å, where Al had 4 N at 1.91 to 2.06 Å, and one Al atom has moved 0.9 Å away from the defect's site. At a charge of −2, with two unpaired electrons and 94% of the atoms' spin on one Co, it has 3 N at 1.95 to 2.25 Å, where Al had 4 N at 1.91 to 2.06 Å (of which 1 N is now 3.12 Å away), and lies 0.6 Å off the site.", "These energies put the crystal 276 meV per atom above its competing phases of other formulas, so it is taken as level with them, which narrows the chemical potentials' range or fixes them.", "At a charge of 0 the defect can capture an electron from the conduction-band bottom, which frees 1.92 eV. The atoms then move, by 1.1 amu^½ Å in mass-weighted distance, and give 0.57 eV to phonons, so the emission peaks at 1.35 eV. Of that relaxation, 0.20 eV is the correction for the cell's size, mostly for the ions' polarisation beyond it. The motion and its forces are only those within the cell. By the forces that set off that motion, the phonons' mean energy is 74 meV, and so the Huang–Rhys factor is 7.7. That makes the band 0.48 eV wide at half its height in the cold, and 0.51 eV at 300 K. The two states' parabolas cross 0.80 eV up, which is the classical barrier to capture without light. Any error in HSE06's gap passes into these energies. Stiff modes rule the phonons' mean energy, so the Huang–Rhys factor is a lower bound. This isn't the light of a transition within Co's own d or f shells, which wasn't calculated. In our tests of an earlier version of this method in GaN, emission peaks were 0.15 to 0.9 eV too low, or 4 to 26% of its gap.", "Where Co has a partly filled d or f shell, its levels are less sure, since r²SCAN misplaces such a shell. That near the conduction-band bottom, and at so high a charge, (−1/−2) may not lie in the gap at all, given the error of the correction for the cell's size.", "With the Fermi level at the valence-band top, the formation energy is 16.63 eV at a charge of −4. By these runs that charge is never stable, and in a larger cell the defect may not keep it.", "N₂ is taken as no richer than at 1000 K and 1 bar, and all else is at 0 K. With the Fermi level less than 0.19 eV below the conduction-band bottom its energy is below zero, so it would form until it had pushed the Fermi level back. No growth is in equilibrium with so unstable a crystal. ", "The size correction reaches 1.6 eV in the first supercell, so the energy at a charge of −3 is less sure. The level (+2/+1) lies inside r²SCAN's own valence band, and would leave the gap if it moved with that edge to HSE06's. HSE06 often makes so wide a gap too narrow, by a few tenths of an eV or, in the widest, by over 2 eV, so levels may lie further from one edge or both than is given, and one just inside the true gap may be missed. The edges' error also passes into the formation energies of charged states, and of those with a shallow or localised carrier.", "The chemical potentials rest on energies at 0 K in r²SCAN, by our DFT code, of the elements, the host and any competing phases, each relaxed within its symmetry and searched for lower magnetic states in small cells. Those phases were picked from lists of known and predicted crystals by earlier calculations and learned potentials' estimates, so one may have been missed. Unmeasured cells that seem to be only the host with a little of the guest weren't counted."], "on HSE06": ["Our DFT code then relaxed the perfect cell and ten of the defect's structures in HSE06, on the same lattice. The perfect cell's atoms moved by up to 0.01 Å, which gained 0.02 eV, and the defect's structures were given the same moves beforehand. The valence-band top and the gap of 3.73 eV are HSE06's by our DFT code for the crystal's own cell, whose atoms were relaxed likewise, but on a k-mesh and with its symmetry kept. That widened the gap by 0.02 eV.", "At each structure's end our DFT code searched for a lower electronic state, with the net spin free. The atoms were held in that search, so it can miss a state that is lower only once they have moved. For the states that count it found none more than 0.03 eV lower.", "At a charge of +2 the defect was also relaxed from the structure and spin that it has in DD-RSH-CAM, which gave no clearly lower state that it holds tightly. At a charge of +1 the defect was also relaxed from the structure and spin that it has in DD-RSH-CAM, which gave the state that counts, whose gain on relaxing is from there. At a charge of −3 the defect was also relaxed from the structure and spin that it has in DD-RSH-CAM, which gave the state that counts, whose gain on relaxing is from there.", "With r²SCAN, VASP also relaxed the states that are stable or nearly so in a larger supercell, of 144 atoms whose images lie 12.4 Å apart, and corrected them likewise. That changed their energies by −0.04 eV at +2, +0.01 eV at +1, +0.01 eV at 0, −0.02 eV at −1 and −0.05 eV at −2. HSE06 wasn't run in that cell, and its energies at those charges are given the same changes. Any other charge takes the change of the nearest one that was repeated.", "As the Fermi level rises through the gap, the defect's charge goes from +2 to +1, then 0, then −1. (+2/+1) lies 0.25 eV above the valence-band top and 3.48 eV below the conduction-band bottom. (+1/0) lies 0.29 eV above the valence-band top and 3.44 eV below the conduction-band bottom. (0/−1) lies 1.31 eV above the valence-band top and 2.42 eV below the conduction-band bottom.", "Counting from the valence-band top, the study from r²SCAN's energies, in HSE06's gap of 3.71 eV on r²SCAN's structure, has (+2/+1) at 0.59 eV; (+1/0) at 0.90 eV; (0/−1) at 1.79 eV; (−1/−2) at 3.56 eV.", "At a charge of 0, with four unpaired electrons and 74% of the atoms' spin on one Co, it has 4 N at 1.94 to 2.19 Å, where Al had 4 N at 1.91 to 2.07 Å. At a charge of +1, with five unpaired electrons and 59% of the atoms' spin on one Co, it has 4 N at 1.90 to 2.18 Å, where Al had 4 N at 1.91 to 2.07 Å. At a charge of −1, with three unpaired electrons and 88% of the atoms' spin on one Co, it has 4 N at 2.05 to 2.33 Å, where Al had 4 N at 1.91 to 2.07 Å. At a charge of +2, with four unpaired electrons and 58% of the atoms' spin on one Co, it has 4 N at 1.87 to 1.95 Å, where Al had 4 N at 1.91 to 2.07 Å, and one Al atom has moved 0.9 Å away from the defect's site.", "The defect's own relaxation in HSE06 gained 0.07 eV at +2, 0.03 eV at +1, 0.01 eV at 0, 0.03 eV at −1, 0.02 eV at −2, 0.22 eV at −3 and 1.04 eV at −4.", "At a charge of 0 the defect can capture an electron from the conduction-band bottom, which frees 2.42 eV. The atoms then move, by 1.2 amu^½ Å in mass-weighted distance, and give 0.68 eV to phonons, so the emission peaks at 1.74 eV. Of that relaxation, 0.21 eV is the correction for the cell's size, mostly for the ions' polarisation beyond it. The motion and its forces are only those within the cell. By the forces that set off that motion, the phonons' mean energy is 76 meV, and so the Huang–Rhys factor is 8.9. That makes the band 0.53 eV wide at half its height in the cold, and 0.56 eV at 300 K. The two states' parabolas cross 1.1 eV up, which is the classical barrier to capture without light. Any error in HSE06's gap passes into these energies. Stiff modes rule the phonons' mean energy, so the Huang–Rhys factor is a lower bound. This isn't the light of a transition within Co's own d or f shells, which wasn't calculated. This hybrid's light, as it's calculated here, wasn't checked against measurement.", "Where Co has a partly filled d or f shell, its levels are less sure, since its starting structures and spins come from semilocal functionals, and a hybrid too can misplace such a shell. That near the valence-band top, and at so high a charge, (+2/+1) may not lie in the gap at all, given the error of the correction for the cell's size.", "The charge +1 is stable by only 0.02 eV, which is within this method's error, so it may not be stable at all. HSE06 often makes so wide a gap too narrow, by a few tenths of an eV or, in the widest, by over 2 eV, so levels may lie further from one edge or both than is given, and one just inside the true gap may be missed.", "The search can miss holes that are trapped on separate anions, and the hybrid was given a further start for them only where its notes say so, on one choice of atoms. So a state with several holes may lie lower than any here, by some tenths of an eV or more, which would move or add levels on the valence band's side."], "on DD-RSH-CAM": ["Our DFT code then relaxed the perfect cell and eleven of the defect's structures in DD-RSH-CAM, on the same lattice. The perfect cell's atoms moved by up to 0.01 Å, which gained 0.03 eV, and the defect's structures were given the same moves beforehand. The valence-band top and the gap of 4.26 eV are DD-RSH-CAM's by our DFT code for the crystal's own cell, whose atoms were relaxed likewise, but on a k-mesh and with its symmetry kept. That widened the gap by 0.04 eV. DD-RSH-CAM's share of exact exchange falls from 100% at short range to 20% at long range, which is the inverse of the crystal's electronic permittivity, and is half way between at 0.3 Å.", "At each structure's end our DFT code searched for a lower electronic state, with the net spin free. The atoms were held in that search, so it can miss a state that is lower only once they have moved. At a charge of +2 the state that counts is that search's, with six unpaired electrons, and lies 0.10 eV below the state with four unpaired electrons from which the search began, which is part of its gain on relaxing.", "At a charge of +2 the defect was also relaxed from the structure and spin that it has in HSE06, which gave no clearly lower state that it holds tightly. At a charge of +1 the defect was also relaxed from the structure and spin that it has in HSE06, which gave no clearly lower state that it holds tightly. At a charge of −2 the defect was also relaxed from the structure and spin that it has in HSE06, which gave no clearly lower state that it holds tightly.", "With r²SCAN, VASP also relaxed the states that are stable or nearly so in a larger supercell, of 144 atoms whose images lie 12.4 Å apart, and corrected them likewise. That changed their energies by −0.04 eV at +2, +0.01 eV at +1, +0.01 eV at 0, −0.02 eV at −1 and −0.05 eV at −2. DD-RSH-CAM wasn't run in that cell, and its energies at those charges are given the same changes. Any other charge takes the change of the nearest one that was repeated.", "As the Fermi level rises through the gap, the defect's charge goes from +2 to 0, then −1. (+2/0) lies 0.71 eV above the valence-band top and 3.55 eV below the conduction-band bottom. It takes more than one electron at once, but there the charge +1 lies 0.08 eV higher, so near that a negative U isn't shown. (0/−1) lies 1.47 eV above the valence-band top and 2.79 eV below the conduction-band bottom.", "Counting from the valence-band top, the study from r²SCAN's energies, in HSE06's gap of 3.7 eV, has (+2/+1) at 0.59 eV; (+1/0) at 0.90 eV; (0/−1) at 1.79 eV; (−1/−2) at 3.56 eV. That puts (+2/+1) 3.12 eV, (+1/0) 2.81 eV, (0/−1) 1.92 eV and (−1/−2) 0.15 eV below HSE06's conduction-band bottom.", "At a charge of 0, with four unpaired electrons and 81% of the atoms' spin on one Co, it has 4 N at 1.95 to 2.19 Å, where Al had 4 N at 1.91 to 2.07 Å. At a charge of −1, with three unpaired electrons and 93% of the atoms' spin on one Co, it has 4 N at 2.09 to 2.31 Å, where Al had 4 N at 1.91 to 2.07 Å. At a charge of +2, with six unpaired electrons and 55% of the atoms' spin on one Co, it has 4 N at 1.90 to 2.08 Å, where Al had 4 N at 1.91 to 2.07 Å, and one Al atom has moved 1.0 Å away from the defect's site.", "The defect's own relaxation in DD-RSH-CAM gained 0.83 eV at +2, 0.32 eV at +1, 0.04 eV at 0, 0.09 eV at −1, 0.15 eV at −2, 1.10 eV at −3 and 1.93 eV at −4.", "At a charge of 0 the defect can capture an electron from the conduction-band bottom, which frees 2.79 eV. The atoms then move, by 1.3 amu^½ Å in mass-weighted distance, and give 0.83 eV to phonons, so the emission peaks at 1.96 eV. Of that relaxation, 0.21 eV is the correction for the cell's size, mostly for the ions' polarisation beyond it. The motion and its forces are only those within the cell. By the forces that set off that motion, the phonons' mean energy is 76 meV, and so the Huang–Rhys factor is 11. That makes the band 0.59 eV wide at half its height in the cold, and 0.62 eV at 300 K. The two states' parabolas cross 1.2 eV up, which is the classical barrier to capture without light. Any error in DD-RSH-CAM's gap passes into these energies. Stiff modes rule the phonons' mean energy, so the Huang–Rhys factor is a lower bound. This isn't the light of a transition within Co's own d or f shells, which wasn't calculated. This hybrid's light, as it's calculated here, wasn't checked against measurement.", "Where Co has a partly filled d or f shell, its levels are less sure, since its starting structures and spins come from semilocal functionals, and a hybrid too can misplace such a shell.", "The search can miss holes that are trapped on separate anions, and the hybrid was given a further start for them only where its notes say so, on one choice of atoms. So a state with several holes may lie lower than any here, by some tenths of an eV or more, which would move or add levels on the valence band's side."]}, "run_times": ["HSE06 single point, with a search for lower states, in our DFT code, 2 runs (72 atoms): 175 to 260 s each on 8 vCPUs (AMD EPYC, Intel Xeon).", "HSE06 relaxation, with a search for lower states, in our DFT code, 12 runs (72 atoms): 117 to 6,537 s each on 8 vCPUs (AMD EPYC, Intel Xeon).", "HSE06 band edges of the host in our DFT code (8 atoms): 15 s on 16 vCPUs (AMD EPYC).", "HSE06 relaxation of the host's own cell in our DFT code (8 atoms): 34 s on 8 vCPUs (AMD EPYC).", "HSE06 band edges of the host in our DFT code (8 atoms): 35 s on 8 vCPUs (Intel Xeon).", "DD-RSH-CAM single point, with a search for lower states, in our DFT code, 2 runs (72 atoms): 261 to 521 s each on 8 vCPUs (AMD EPYC, Intel Xeon).", "DD-RSH-CAM relaxation, with a search for lower states, in our DFT code, 13 runs (72 atoms): 179 to 11,587 s each on 8 vCPUs (AMD EPYC, Intel Xeon).", "DD-RSH-CAM band edges of the host in our DFT code (8 atoms): 25 s on 16 vCPUs (AMD EPYC).", "DD-RSH-CAM relaxation of the host's own cell in our DFT code (8 atoms): 42 s on 8 vCPUs (AMD EPYC).", "DD-RSH-CAM band edges of the host in our DFT code (8 atoms): 39 s on 8 vCPUs (AMD EPYC).", "HSE06 single point of a reference in our DFT code, 2 runs (1 to 2 atoms): 12 to 349 s each on 8 vCPUs (AMD EPYC).", "r²SCAN single point, with a search for lower states, in our DFT code, 6 runs (72 atoms): 29 to 317 s each on 8 vCPUs (AMD EPYC, Intel Xeon).", "r²SCAN single point of a reference in our DFT code, 2 runs (1 to 2 atoms): 3 to 28 s each on 8 vCPUs (AMD EPYC)."]}